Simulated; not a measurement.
{"formula": "Mg3FeCr8O16", "space_group": "P1", "property": "refractive index and optical absorption", "method": {"name": "r²SCAN+U by independent particles, moved to HSE06's gap, without excitons, local fields, phonons or spin–orbit coupling", "program": "dft", "known_error": "We have no test on magnets, and in our tests on 54 other crystals with direct gaps over 1.2 eV, it missed the refractive index measured below the gap by 3% on average."}, "notes": ["In a magnet one shift for all transitions is crude, and those within an ion's own shell, which colour many such crystals, are missing.", "But for a few atoms, the crystal's cell is nearly 2 copies of a smaller one. The smaller cell's bands and phonon branches are folded into this one's zone, so a gap may be direct, or a state or mode lie at Γ, only by that folding.", "The onsets share the error of HSE06's gap. In our tests on 44 magnetic insulators of 3d metals, HSE06 missed the measured gap, mostly an edge of absorption, by 0.7 eV on average, and was usually too wide.", "The remaining notes are on the crystal's structure and ground state.", "In our tests on oxides, the gap in r²SCAN with a U missed measured ones by 0.5 eV on average, and was about as often too wide as too narrow.", "r²SCAN+U can choose the wrong magnetic order, or give one to a crystal that really has none.", "With a U, an order of the d orbitals can distort a crystal far more than it really does."], "structure": {"cell": {"a": 5.885, "b": 5.918, "c": 10.215, "alpha": 89.81, "beta": 73.47, "gamma": 60.21}, "sites": [["Mg", "1a", 0, 0, 0], ["Mg", "1a", 0.0024, 0.5003, 0.4988], ["Mg", "1a", 0.7539, 0.6265, 0.8742], ["Fe", "1a", 0.7487, 0.1226, 0.3752], ["Cr", "1a", 0.3737, 0.813, 0.4382], ["Cr", "1a", 0.3752, 0.0623, 0.1853], ["Cr", "1a", 0.3764, 0.064, 0.6884], ["Cr", "1a", 0.3774, 0.3136, 0.9369], ["Cr", "1a", 0.3781, 0.5625, 0.1864], ["Cr", "1a", 0.3776, 0.5656, 0.6881], ["Cr", "1a", 0.8772, 0.0652, 0.6871], ["Cr", "1a", 0.8783, 0.5601, 0.1864], ["O", "1a", 0.1336, 0.7074, 0.5699], ["O", "1a", 0.135, 0.2067, 0.0661], ["O", "1a", 0.1381, 0.6585, 0.0662], ["O", "1a", 0.1387, 0.931, 0.7961], ["O", "1a", 0.1401, 0.1597, 0.5666], ["O", "1a", 0.1414, 0.4289, 0.2947], ["O", "1a", 0.161, 0.4213, 0.8055], ["O", "1a", 0.1619, 0.9182, 0.3049], ["O", "1a", 0.5929, 0.206, 0.069], ["O", "1a", 0.5937, 0.7086, 0.5683], ["O", "1a", 0.6096, 0.2005, 0.5815], ["O", "1a", 0.6128, 0.4695, 0.308], ["O", "1a", 0.6154, 0.6951, 0.0777], ["O", "1a", 0.6154, 0.9138, 0.304], ["O", "1a", 0.6166, 0.9683, 0.8082], ["O", "1a", 0.6195, 0.4201, 0.8071]], "relaxed_in": "r²SCAN+U (U = 2.5 eV on Fe and 1 eV on Cr)", "starting_structure": "a calculated one from the Materials Project"}, "values": {"refractive_index_at_long_wavelengths": 2.07, "electronic_permittivity": 4.29, "refractive_index_at_589_nm": 2.13, "refractive_index_at_589_nm_by_polarisation": {"at 45° from b": 2.12, "at 31° from c": 2.14, "along a": 2.14}, "birefringence_at_long_wavelengths": 0.014, "birefringence_at_589_nm": 0.021, "abbe_number": 23, "onset_of_direct_absorption_at_1_per_μm_eV": 3.27, "onset_above_band_gap_eV": 0.03, "onset_of_direct_absorption_at_10_per_μm_eV": 4.55, "direct_absorption_at_589_nm_per_μm": 0, "efficiency_of_an_ideal_solar_cell_0.5_μm_thick_by_direct_absorption_percent": 2.3}, "ground_state": {"method": "r²SCAN+U", "program": "dft", "energy_above_hull_meV_per_atom": 0, "magnetic_order": "antiferromagnetic"}, "notes_on_the_results": {"notes": ["Every transition is moved up by 0.77 eV, which makes the least direct gap 3.25 eV, as in HSE06. That is also its band gap.", "The transition across r²SCAN+U's least direct gap is weak: its Kane energy 2|p|²/m is 0.07 eV, as a mean over polarisations. The first transition at that point whose mean Kane energy is 1 eV or more lies 2.79 eV higher.", "Some polarisation reaches 1 per μm at 3.25 eV, and at 4.27 eV all of them do, a spread of 1.02 eV. The first polarisation lies at 35° from c and the last at 42° from c, 55° apart. In between, the strongest absorption falls back to 0.78 per μm, at 4.02 eV.", "Up to 10 eV, the mean ε₂, smoothed, has peaks of 0.49 at 3.5 eV, 2.0 at 5.1 eV, 6.3 at 6.8 eV and 6.4 at 7.8 eV.", "The remaining notes are on the crystal's structure and ground state.", "The crystal's relaxation began in space group R3m with 28 atoms in the primitive cell, and didn't keep that symmetry."]}, "run_times": {"this_property": ["HSE06 single point with band energies (56 atoms, 12 k-points, bands at 4 k-points, spin-polarised): 2.8 min on 32 vCPUs (AMD EPYC).", "r²SCAN+U single point with independent-particle optics (56 atoms, 80 k-points, 229 empty bands, spin-polarised): 2.0 h on 32 vCPUs (AMD EPYC).", "r²SCAN+U single point with independent-particle optics (56 atoms, 80 k-points, 1 k-point for the optics, 164 empty bands, spin-polarised): 32 min on 16 vCPUs (AMD EPYC).", "Together these used 75 vCPU-hours."]}}